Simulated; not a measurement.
{"formula": "SnP3", "space_group": "R-3m", "property": "Raman spectrum", "method": {"name": "harmonic modes at Γ, from force constants by perturbation theory in r²SCAN", "program": "The DFT code, with our own scripts for the modes and their symmetries", "known_error": "In our tests on 8 metals, half of 23 measured Raman lines were met within 2.1%, but three were 13 to 15% off."}, "notes": ["Only a few kinds of bond are examined in naming a mode's motion, so it may also stretch others.", "The lines' areas aren't calculated.", "The k-points can move a metal's low modes far: in our tests a denser mesh raised one by half in one metal, and made a large imaginary one real in another.", "The values leave out spin–orbit coupling."], "caution": "Some of these results are doubtful; see the notes after them.", "structure": {"cell": {"a": 7.401, "c": 10.769}, "sites": [["Sn", "6c", 0, 0, 0.2456], ["P", "18h", 0.1532, 0.8468, 0.5481]], "relaxed_in": "r²SCAN", "starting_structure": "a measured one from the Crystallography Open Database"}, "values": {"lines_allowed_by_symmetry": 7, "strongest_line_cm-1": null, "strongest_line_percent_of_area": null, "strongest_line_efficiency_1e-9_per_cm_per_sr": null, "total_efficiency_1e-9_per_cm_per_sr": null, "lines": [{"frequency_cm-1": 77, "symmetry": "Eg", "kinetic_energy_and_motion": "Sn 85%, P 15%"}, {"frequency_cm-1": 86, "symmetry": "A1g", "kinetic_energy_and_motion": "Sn 94%"}, {"frequency_cm-1": 141, "symmetry": "Eg", "kinetic_energy_and_motion": "P 96%; turns P₆ groups"}, {"frequency_cm-1": 236, "symmetry": "Eg", "kinetic_energy_and_motion": "P 89%; bends P₆ groups"}, {"frequency_cm-1": 323, "symmetry": "A1g", "kinetic_energy_and_motion": "P 94%; bends P₆ groups"}, {"frequency_cm-1": 407, "symmetry": "A1g", "kinetic_energy_and_motion": "P 99%; stretches P–P symmetrically"}, {"frequency_cm-1": 407, "symmetry": "Eg", "kinetic_energy_and_motion": "P 100%; stretches P–P"}], "optical_modes_by_where_symmetry_allows_them": {"Raman": "3A1g + 4Eg", "infrared": "2A2u + 3Eu", "neither Raman nor infrared": "A1u + A2g"}}, "ground_state": {"method": "r²SCAN", "program": "dft", "energy_above_hull_meV_per_atom": 12, "magnetic_order": "none"}, "notes_on_the_results": {"notes": ["In r²SCAN the crystal has no gap, so any laser would be in resonance.", "A separate calculation of its harmonic spectrum, by frozen waves, found no imaginary mode at its own wavevectors."]}, "run_times": {"this_property": ["r²SCAN DFPT Γ-point phonons with their ground state (8 atoms, 9×9×9 k-mesh): 6.0 min on 16 vCPUs (AMD EPYC)."]}}